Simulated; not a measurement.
{"material": "I4₁md TaAs(101) on Cmcm BaPd(010)", "family": "joints between two conductors", "design": {"substrate": "BaPd", "film": "TaAs", "fit": 1}, "method": "One abrupt interface between two stoichiometric slabs in vacuum, at 0 K, with the film strained to the substrate. Indices are on the axes of each space group's standard setting. Each crystal was relaxed beforehand in r²SCAN+rVV10 in VASP. The learned potential PET-MAD ranked its faces and endings, and with D3 chose the arrangement, and but for magnetic metals and some other magnets set the film's thinning and inner displacements and each slab's far face, which DFT holds as they are. r²SCAN+rVV10 in our DFT code (PAW, 480 eV, dipole correction) relaxed up to 6 Å on each side of the interface, and the same atoms of each slab alone, for up to three pairs of endings. The values are those of the pair with the highest work of separation less the cost of its two cuts, which is the potential's less what the bare slabs gain in DFT.", "check_against_measurements": {"summary": "The works were compared with published values for 30 pairs. The 6 pairs of solid elements, whose values rest on estimated surface energies, were 0.27 J/m² off (root mean square), but the 24 of a metal on a carbide, nitride or boride, mostly measured as liquid drops and then raised by 28% (the median by which the solid metals' calculated surface energies exceed their liquids' measured surface tensions), were 1.3 J/m² too high on average, and their differences hardly beat predicting none (1.15 against 1.26 J/m²). The work functions of 41 faces, nearly all of elements, were 0.31 eV off, and 0.11 eV too low on average. Works between other compounds, and the distance, are unchecked. About a fifth of the library was added after this comparison: most of its magnets, ordered alloys and semimetals, every crystal of over 24 atoms, and those with Pr, Nd or a noble gas.", "properties": {"work of separation": {"bar": "missed, with an error in a change of 1.18 J/m², against a bar of 0.45 and 1.44 for predicting no change", "least_change_taken_as_resolved": "1.45 J/m²"}, "contact potential": {"bar": "missed, with an error in a change of 0.41 eV, against a bar of 0.30 and 0.82 for predicting no change", "least_change_taken_as_resolved": "0.45 eV"}}}, "warnings": ["Nothing tests how far the two crystals would react in time, or whether this interface could be grown. Other faces, endings or oxygen contents can give very different values."], "caution": "Some of these results are doubtful; see the notes after them.", "substrate": {"formula": "BaPd", "space_group": "Cmcm", "lattice_lengths_A": [4.395, 11.812, 4.611], "face": "(010)", "cells_in_the_ending": 1, "outer_planes_before_relaxing": "Ba, Pd at 0.8 Å, Pd at 2.5 Å", "on_the_relaxed_bare_face": "each element's outermost atom lies at a depth of 0.0 Å for Ba and 1.0 Å for Pd", "bare_work_function_eV": 2.15}, "film": {"formula": "TaAs", "space_group": "I4_1md", "lattice_lengths_A": [3.437, 3.437, 11.67], "face": "(101)", "cells_in_the_ending": 1, "outer_planes_before_relaxing": "As, As at 0.8 Å, Ta at 1.4 Å, Ta at 2.2 Å", "on_the_relaxed_bare_face": "each element's outermost atom lies at a depth of 0.0 Å for As and 1.5 Å for Ta", "note": "The lattice lengths are the unstrained crystal's, and the bare levels the strained film's.", "bare_work_function_eV": 5.48}, "fit": "3 cells of TaAs(101) on 3 of BaPd(010), with [11-1] along [10-1], in 60.8 Å² and 72 atoms; the film is strained by +0.8% and −3.9% in the plane and +1.4% along its normal", "values": {"work_of_separation_J_per_m2": 1.57, "shortest_distance_across_A": 2.53, "contact_potential_eV": 3.33}, "standard_errors": {}, "definitions": {"work_of_separation_J_per_m2": "The energy to part the interface into two relaxed slabs, with the film still strained.", "shortest_distance_across_A": "The shortest distance between an atom of the substrate and one of the film.", "contact_potential_eV": "The film's work function less the substrate's, on the bare faces that join."}, "search": ["the learned potential PET-MAD, with D3's dispersion, relaxed 32 placings of 2 pairs of endings, and has a work of separation of 1.82 J/m² for this one", "BaPd ends, before relaxing and in one cell of its face, in Ba, Pd at 0.8 Å, Pd at 2.5 Å", "TaAs ends, before relaxing and in one cell of its face, in As, As at 0.8 Å, Ta at 1.4 Å, Ta at 2.2 Å"], "other_endings": ["in the same DFT with TaAs ending in As, Ta at 0.6 Å, Ta at 1.4 Å, As at 2.5 Å, which ranks 0.31 J/m² behind: contact potential +2.55 eV and work of separation 1.14 J/m², with a bare work function of 4.70 eV for TaAs and As–Ba nearest across (its joined cell's furthest atom, of Pd, moved 0.53 Å)"], "bonding": "shortest distance across 2.53 Å (As–Pd, the film's atom first); contacts within 1.17 times their covalent radii and 0.7 Å of both atoms' shortest: As–Pd 3.3 per nm² at 2.53–2.57 Å, As–Ba 14.8 per nm² at 3.03–3.77 Å, Ta–Ba 1.6 per nm² at 3.72 Å", "structure": {"cell_A": [[4.395, 4.611, 0.0], [-8.789, 4.611, 0.0], [0.0, 0.0, 38.4]], "symbols": "Ba Pd Pd Ba Ba Pd Pd Ba Ba Pd Pd Ba Ba Pd Pd Ba Ba Pd Pd Ba Ba Pd Pd Ba Ta Ta As As Ta Ta As As Ta Ta As As Ta Ta As As Ta Ta As As Ta Ta As As Ta Ta As As Ta Ta As As Ta Ta As As Ta Ta As As Ta Ta As As Ta Ta As As", "substrate_atoms": 24, "positions_from_the_learned_potential_A": [[-2.2, 5.77, 7.48], [-4.4, 8.08, 8.46], [-4.39, 5.77, 9.96], [-6.59, 3.46, 10.79], [-4.31, 5.73, 13.33], [-2.25, 7.36, 14.63], [-2.11, 5.73, 16.91], [-4.53, 3.62, 16.87], [-6.59, 5.77, 7.48], [-0.0, 3.47, 8.46], [0.0, 1.16, 9.96], [2.19, 3.46, 10.79], [-0.08, 1.15, 13.14], [2.22, 3.45, 14.15], [-6.64, 5.42, 14.92], [-4.46, 8.38, 16.67], [-2.2, 1.16, 7.48], [-4.4, 3.47, 8.46], [0.0, 5.77, 9.96], [-2.2, 3.46, 10.79], [-0.06, 5.78, 13.41], [-2.19, 4.11, 14.63], [-2.19, 1.43, 15.11], [0.17, 3.09, 16.56], [-2.82, 7.9, 30.92], [-4.69, 4.45, 30.26], [-5.16, 7.05, 29.93], [-6.71, 4.15, 28.71], [-3.49, 6.65, 27.83], [-5.06, 3.73, 26.85], [-5.62, 6.2, 26.39], [-2.82, 7.81, 25.54], [-3.98, 5.76, 24.42], [-1.14, 7.44, 23.61], [-6.12, 5.27, 23.01], [-3.29, 6.96, 22.24], [-4.44, 4.93, 21.03], [-4.49, 8.18, 20.33], [-6.58, 4.48, 19.49], [-3.73, 6.17, 18.85], [3.04, 4.83, 30.92], [1.17, 1.37, 30.26], [0.7, 3.97, 29.93], [-0.85, 1.08, 28.71], [2.37, 3.58, 27.83], [-7.99, 5.27, 26.85], [0.24, 3.12, 26.39], [3.04, 4.73, 25.54], [1.88, 2.69, 24.42], [-4.08, 8.98, 23.62], [-0.25, 2.19, 23.02], [2.57, 3.9, 22.22], [1.43, 1.85, 21.03], [1.34, 5.07, 20.26], [-0.69, 1.37, 19.49], [2.2, 3.05, 18.9], [0.11, 6.37, 30.92], [-1.76, 2.91, 30.26], [-2.23, 5.51, 29.93], [-3.78, 2.62, 28.71], [-0.56, 5.11, 27.83], [-2.13, 2.19, 26.85], [-2.69, 4.66, 26.39], [0.11, 6.27, 25.54], [-1.05, 4.22, 24.42], [1.78, 5.91, 23.62], [-3.18, 3.74, 23.0], [-0.34, 5.43, 22.22], [-1.46, 3.39, 21.04], [-1.6, 6.68, 20.34], [-3.59, 2.89, 19.72], [-0.86, 4.74, 18.86]], "relaxed_positions_A": [[-2.2, 5.77, 7.48], [-4.4, 8.08, 8.46], [-4.39, 5.77, 9.96], [-6.59, 3.46, 10.79], [-4.33, 5.74, 13.32], [-2.23, 7.31, 14.71], [-2.13, 5.73, 17.0], [-4.47, 3.54, 16.9], [-6.59, 5.77, 7.48], [-0.0, 3.47, 8.46], [0.0, 1.16, 9.96], [2.19, 3.46, 10.79], [-0.04, 1.17, 13.15], [2.23, 3.45, 14.2], [-6.63, 5.4, 14.98], [-4.45, 8.38, 16.73], [-2.2, 1.16, 7.48], [-4.4, 3.47, 8.46], [0.0, 5.77, 9.96], [-2.2, 3.46, 10.79], [-0.04, 5.78, 13.37], [-2.18, 4.16, 14.69], [-2.18, 1.46, 15.1], [0.14, 3.11, 16.62], [-2.81, 7.92, 31.04], [-4.68, 4.46, 30.37], [-5.15, 7.06, 30.05], [-6.7, 4.17, 28.82], [-3.49, 6.67, 27.94], [-5.05, 3.75, 26.96], [-5.61, 6.21, 26.5], [-2.82, 7.82, 25.66], [-3.97, 5.77, 24.53], [-1.14, 7.45, 23.7], [-6.11, 5.28, 23.1], [-3.29, 6.95, 22.35], [-4.42, 4.95, 21.13], [-4.48, 8.18, 20.44], [-6.55, 4.46, 19.65], [-3.76, 6.14, 18.93], [3.05, 4.84, 31.04], [1.18, 1.39, 30.37], [0.71, 3.99, 30.05], [-0.84, 1.1, 28.82], [2.37, 3.59, 27.94], [-7.98, 5.28, 26.96], [0.25, 3.14, 26.5], [3.04, 4.75, 25.66], [1.89, 2.7, 24.53], [-4.08, 8.99, 23.7], [-0.25, 2.2, 23.11], [2.56, 3.9, 22.32], [1.44, 1.87, 21.11], [1.33, 5.08, 20.36], [-0.7, 1.37, 19.63], [2.2, 3.04, 18.97], [0.12, 6.38, 31.04], [-1.75, 2.92, 30.37], [-2.22, 5.52, 30.05], [-3.77, 2.63, 28.82], [-0.56, 5.13, 27.94], [-2.12, 2.21, 26.96], [-2.68, 4.67, 26.5], [0.11, 6.28, 25.66], [-1.04, 4.24, 24.53], [1.79, 5.92, 23.71], [-3.17, 3.75, 23.11], [-0.34, 5.43, 22.33], [-1.46, 3.41, 21.14], [-1.6, 6.67, 20.46], [-3.6, 2.9, 19.82], [-0.91, 4.71, 18.97]], "largest_force_eV_per_A": 0.055}, "notes_on_the_results": {"warnings": ["TaAs has few states at its Fermi level, which its faces, strain or doping can therefore move, and it's calculated without spin–orbit coupling.", "In the joined cell, through much of the slab of BaPd, some distances between neighbours have changed by about 0.7 Å beyond any strain, so it may no longer have the structure that is named."]}, "run_times": ["structure search with the learned potential PET-MAD and D3 (72 atoms): 115 s on 16 vCPUs (AMD EPYC).", "r²SCAN+rVV10 relaxation of a slab in our DFT code, 4 runs (48 to 72 atoms): 81 to 420 s each on 16 vCPUs (Intel Xeon).", "r²SCAN+rVV10 single point of a slab in our DFT code, 2 runs (72 atoms): 232 to 238 s each on 60 vCPUs (Intel Xeon).", "r²SCAN+rVV10 relaxation of a slab in our DFT code (24 atoms): 73 s on 16 vCPUs (Intel Xeon).", "r²SCAN+rVV10 single point of a slab in our DFT code (24 atoms): 254 s on 16 vCPUs (Intel Xeon).", "r²SCAN+rVV10 single point of a slab in our DFT code, 2 runs (48 atoms): 135 to 171 s each on 16 vCPUs (Intel Xeon)."]}